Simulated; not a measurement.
{"formula": "Sc4PdZn", "space_group": "P4/mmm", "property": "magnetic ground state among collinear orders", "method": {"name": "r²SCAN", "program": "dft", "known_error": "On metals with no moment on V to Ni or in an f shell in our tests, it told rightly whether a magnet has a net moment or is an antiferromagnet in 4 of 7, gave moments to 7 of 18 that have no magnetic order, and made weak magnets' moments several times too large. Its competing phases and elements may have used any of our builds. Put on one zero, their energies agreed within 0.13 meV per atom in nine of ten, but about one magnetic run in fifty ended in another state."}, "notes": ["The moments are spins alone, and a site's is that within a sphere whose radius is about 0.4 of its atom's shortest bond.", "A label such as Sc1 counts that element's sites, in the structure's order.", "r²SCAN can give a metal moments that are too large, or that the real one lacks, and can choose the wrong order."], "caution": "Some of these results are doubtful; see the notes after them.", "structure": {"cell": {"a": 3.327, "c": 11.094}, "sites": [["Sc", "2g", 0, 0, 0.3474], ["Sc", "2h", 0.5, 0.5, 0.1443], ["Pd", "1a", 0, 0, 0], ["Zn", "1d", 0.5, 0.5, 0.5]], "relaxed_in": "r²SCAN", "starting_structure": "a calculated one from the Alexandria database"}, "values": {"magnetic_order": "antiferromagnetic", "kind_of_order_is_decided_in_this_method": true, "net_moment_μB_per_formula_unit": 0.0, "site_moments_μB": {"Sc1": [0.37, -0.37], "Sc2": [0.3, -0.3], "Pd": [0.04, -0.04]}, "list_of_orders": [{"order": "the ground state's order (spins opposed in none of the Sc2–Sc2 pairs at 3.18 Å, none of the Sc1–Sc2 pairs at 3.26 Å and all of the Sc1–Sc1 pairs at 3.39 Å)", "energy_meV_per_magnetic_atom": -10.5}, {"order": "spins opposed in all of the Sc2–Sc2 pairs at 3.18 Å, none of the Sc1–Sc2 pairs at 3.26 Å and all of the Sc1–Sc1 pairs at 3.39 Å", "energy_meV_per_magnetic_atom": -2.9}, {"order": "parallel spins", "energy_meV_per_magnetic_atom": 0}]}, "ground_state": {"method": "r²SCAN", "program": "dft", "energy_above_hull_meV_per_atom": 54}, "notes_on_the_results": {"notes": ["By their coarse meshes of k-points, the list's energies can be several meV off.", "Spins are parallel out to 3.33 Å, and opposed in all of the Sc1–Sc1 pairs at 3.39 Å and in none of the Sc2–Sc2 pairs at 4.62 Å.", "This is the lowest state found from 19 collinear starts. The list's distances and energies, per Sc, are from rougher runs with fewer k-points, on the structure relaxed from parallel spins. With the two compared states relaxed and with the full k-points, this state lies 9.1 meV per Sc below parallel spins. The list leaves out further states, from +2.4 up."]}}